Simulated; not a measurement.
{"formula": "MgZnSe2", "space_group": "Pna2_1", "property": "point defect", "of": {"defect": "interstitial H"}, "method": {"name": "DD-RSH-CAM supercell at one k-point, with the atoms held where r²SCAN+rVV10 left them after a search in PBEsol, and corrected for its size", "program": "VASP 6.6.1, with our DFT code for the band gap and the permittivities, and pydefect 0.10.1 for the correction", "known_error": "Hydrogen's levels were 0.13 eV from measured ones on average in eight semiconductors, though in wide gaps it came out deep where a shallow state is also seen."}, "notes": ["Charges from +1 to −1 were calculated, in a supercell of 48 atoms whose images lie 9.7 Å apart. There, at one mean-value k-point, away from Γ, VASP relaxed twelve defect structures with PBEsol, and then, with r²SCAN+rVV10, the best at each charge that the defect held. A relaxation stops, often at its first step in the second functional, once it is predicted to gain under 4 meV more in the first or 8 meV in the second, and that gain is counted. One that runs out of steps may have up to 50 meV left. The size correction (after Kumagai and Oba) uses a static permittivity of 7.7 to 8.1 by axis.", "Only its likeliest places were calculated, so a lower one may have been missed. Only the nearest neighbours are listed, so longer bonds may be left out.", "The remaining notes are on the crystal's structure and ground state.", "The gap in r²SCAN+rVV10 is typically 20 to 30% too narrow, by our tests."], "values": {"host_band_gap_eV": 3.91, "stable_charges": [1, -1], "transition_levels": [{"charges": "+1/-1", "above_valence_band_eV": 2.29, "below_conduction_band_eV": 1.62}]}, "structure": {"cell": {"a": 7.081, "b": 8.201, "c": 6.677}, "sites": [["Mg", "4a", 0.0867, 0.1235, 0], ["Zn", "4a", 0.0802, 0.6258, 0.0021], ["Se", "4a", 0.0743, 0.6182, 0.3691], ["Se", "4a", 0.0912, 0.1324, 0.3847]], "relaxed_in": "r²SCAN+rVV10", "starting_structure": "a calculated one from the Alexandria database"}, "ground_state": {"method": "r²SCAN+rVV10", "program": "our DFT code", "energy_above_hull_meV_per_atom": 24, "magnetic_order": "none"}, "notes_on_the_results": {"notes": ["VASP then ran DD-RSH-CAM on three of the defect's structures and on the perfect cell, with the atoms held. Those are the states that were stable in r²SCAN or might become so, and the hybrid hasn't tested any other charge. The valence-band top is the perfect cell's highest level, moved by r²SCAN's step from its k-point to the true top, and the gap of 3.9 eV is DD-RSH-CAM's by our DFT code. DD-RSH-CAM's share of exact exchange falls from 100% at short range to 20% at long range, which is the inverse of the crystal's electronic permittivity, and is half way between at 0.4 Å.", "As the Fermi level rises through the gap, the defect's charge goes from +1 to −1. (+1/−1) lies 2.29 eV above the valence-band top and 1.62 eV below the conduction-band bottom. It takes more than one electron at once (negative U), and there the charge 0 lies 0.65 eV higher.", "Counting from the valence-band top, the study from r²SCAN+rVV10's energies, in HSE06's gap of 3.1 eV, has (+1/−1) at 1.70 eV. That puts (+1/−1) 1.43 eV below HSE06's conduction-band bottom.", "At a charge of +1, it has 1 Se at 1.47 Å, and one Zn atom has moved 0.7 Å away from it. At a charge of −1, it has 1 Zn at 1.67 Å and 2 Mg at 2.10 Å, and one Zn atom has moved 1.0 Å towards it."]}, "run_times": {"this_property": ["Our DFT code, r²SCAN DFPT permittivity and Born charges with their ground state (16 atoms, 48 k-points, further k-points of its own for the field's response): 79 s on 16 vCPUs (AMD EPYC).", "Our DFT code, RPA@r²SCAN dielectric matrix at one q-point with its ground state (16 atoms, 2 k-points, 1,617 empty bands, 150 eV screening cutoff): 50 s on 16 vCPUs (AMD EPYC).", "Our DFT code, DD-RSH-CAM single point (16 atoms, 36 k-points): 2.3 min on 16 vCPUs (AMD EPYC).", "Our DFT code, r²SCAN single point, 2 runs (16 atoms): 19 s (36 k-points) and 34 s (96 k-points) on 4 vCPUs (AMD EPYC).", "Our DFT code, r²SCAN single point with band energies (16 atoms, 36 k-points, bands at 72 k-points): 19 s on 16 vCPUs (AMD EPYC).", "Our DFT code, r²SCAN single point with band energies (16 atoms, 36 k-points, bands at 5 k-points): 22 s on 4 vCPUs (AMD EPYC).", "Our DFT code, HSE06 single point (16 atoms, 36 k-points): 2.2 min on 16 vCPUs (AMD EPYC).", "Our DFT code, r²SCAN single point with band energies (16 atoms, 54 k-points, bands at 4 k-points): 27 s on 4 vCPUs (AMD EPYC).", "Our DFT code, r²SCAN DFPT Γ-point phonons, permittivity and Born charges with their ground state (16 atoms, 48 k-points, further k-points of its own for the field's response): 2.1 min on 16 vCPUs (AMD EPYC).", "pydefect, finite-size charge corrections, 14 runs: 2 to 4 s each on 4 vCPUs, summing to 40 s.", "Its runs, timed or not, include those on the perfect crystal, and the semilocal search for the defect's structures."]}}